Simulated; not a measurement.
{"formula": "Ag3Sn2Ge3P6", "space_group": "I-43m", "property": "point defect", "of": {"defect": "interstitial H"}, "method": {"name": "r²SCAN supercell at one k-point, searched from several starting structures in PBEsol, corrected for its size, and set against HSE06's band edges", "program": "VASP 6.6.1, with our DFT code for the band edges and the permittivity, and pydefect 0.10.1 for the correction", "known_error": "Hydrogen's levels were 0.07 eV from measured ones on average in eight semiconductors; formation energies were 0.5 eV off for Schottky and Frenkel pairs, nearly all in halides, and a like calculation of neutral oxygen vacancies was 0.8 eV off."}, "notes": ["Charges from +1 to −1 were calculated, in a supercell of 56 atoms whose images lie 10.5 Å apart. There, at one mean-value k-point, away from Γ, VASP relaxed 13 defect structures with PBEsol, and then, with r²SCAN, the best at each charge that the defect held. A relaxation stops, often at its first step in the second functional, once it is predicted to gain under 4 meV more in the first or 8 meV in the second, and that gain is counted. One that runs out of steps may have up to 50 meV left. The size correction (after Kumagai and Oba) uses a static permittivity of 19.5, from our DFT code's perturbation theory with r²SCAN. That functional gives this crystal a direct gap of only 0.35 eV, so the permittivity is a rough one, from a coarse k-mesh that avoids the points of high symmetry.", "H₂ is taken as no richer than at 1000 K and 1 bar, and all else is at 0 K.", "Only its likeliest places were calculated, so a lower one may have been missed. Only the nearest neighbours are listed, so longer bonds may be left out."], "caution": "The crystal's structure or ground state is in some doubt; see the notes after the results.", "structure": {"cell": {"a": 10.541}, "sites": [["Ag", "12e", 0.1941, 0, 0], ["Sn", "8c", 0.2064, 0.2064, 0.2064], ["Ge", "12d", 0.25, 0.5, 0], ["P", "24g", 0.1253, 0.1253, 0.6341]], "relaxed_in": "r²SCAN", "starting_structure": "a measured one from the Crystallography Open Database"}, "values": {"host_band_gap_eV": 0.5, "stable_charges": [1, -1], "transition_levels": [{"charges": "+1/-1", "above_valence_band_eV": 0.3, "below_conduction_band_eV": 0.2}], "formation_energy_with_fermi_level_at_valence_band_top_eV": {"+1": 1.49, "-1": 2.09}, "formation_energy_with_fermi_level_in_mid_gap_eV": 1.74, "growth_for_these_energies": {"favours_the_defect": "most", "chemical_potentials_from_elements_at_0_K_eV": {"H": -0.71}, "in_equilibrium_with": ["H₂ gas at 1000 K and 1 bar"]}}, "ground_state": {"method": "r²SCAN", "program": "our DFT code", "energy_above_hull_meV_per_atom": 0, "magnetic_order": "none"}, "notes_on_the_results": {"notes": ["Aligned by the mean electrostatic potential, HSE06's valence-band top lies 0.08 eV below r²SCAN's, and its conduction-band bottom 0.09 eV above r²SCAN's, whose gap is 0.33 eV with the supercell's settings. These values leave out spin–orbit coupling, which hardly changes the ground state's gap. Unless it is said below, a deep level stays put while those edges move, so its depth changes by that edge's shift.", "The level (+1/−1) takes more than one electron at once (negative U), and there the charge 0 lies 0.20 eV higher by a hydrogen-like estimate.", "At a charge of +1, it has 3 Ag at 1.81 Å. At a charge of −1, it has 1 Ge at 1.90 Å and 1 Sn at 1.96 Å.", "The remaining notes are on the crystal's structure and ground state.", "The ground state's band edges weren't searched for again with spin–orbit coupling, so its gap with that may be too wide.", "In r²SCAN, a gap as narrow as this crystal's is often half the real one, or less."]}, "run_times": {"this_property": ["Our DFT code, r²SCAN single point (28 atoms, 3×3×3 k-mesh): 25 s on 4 vCPUs (AMD EPYC).", "Our DFT code, HSE06 single point with band energies (28 atoms, 3×3×3 k-mesh, bands at 4 k-points): 2.5 min on 32 vCPUs (AMD EPYC).", "Our DFT code, r²SCAN single point with band energies (28 atoms, 32 k-points, bands at 4 k-points): 43 s on 4 vCPUs (AMD EPYC).", "Our DFT code, r²SCAN DFPT permittivity and Born charges with their ground state (28 atoms, 3×3×3 k-mesh): 13 min on 16 vCPUs (AMD EPYC).", "Our DFT code, r²SCAN DFPT Γ-point phonons with their ground state (28 atoms, 3×3×3 k-mesh): 43 min on 16 vCPUs (AMD EPYC).", "pydefect, finite-size charge corrections, 13 runs: 2 s each on 4 vCPUs (Intel Xeon), summing to 26 s.", "Its runs, timed or not, include those on the perfect crystal, and any on an element, but not those behind its hull of competing phases."]}}